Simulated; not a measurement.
{"formula": "CaAu3Si", "space_group": "P4/nmm", "property": "plasma frequency and Fermi velocity", "method": {"name": "r²SCAN", "program": "The DFT code and BoltzTraP2 26.3.1", "known_error": "In our tests on 28 metals, its plasma frequencies missed the measured ones by 13% in the median and were mostly too high, most of all in the magnets Fe and FeSn, at 1.7 and 2.6 times the measured."}, "notes": ["BoltzTraP2 interpolated the bands from 648 irreducible k-points. The sums over the Fermi surface are at 300 K, without spin–orbit coupling. The plasma frequency is Drude's, unscreened. All electrons are taken to have one mean free path λ, which isn't calculated. Correlations that make electrons heavier are left out."], "values": {"plasma_frequency_eV": 5.25, "rms_fermi_velocity_1e5_m_per_s": 7.36, "resistivity_times_mean_free_path_1e-16_ohm_m2": 14.0, "lowest_plasma_frequency_eV": 4.94, "highest_plasma_frequency_eV": 5.82, "resistivity_times_mean_free_path_along_best_axis_1e-16_ohm_m2": 10.9, "resistivity_times_mean_free_path_along_worst_axis_1e-16_ohm_m2": 16.5}, "structure": {"origin_choice": 2, "cell": {"a": 6.149, "c": 5.39}, "sites": [["Ca", "2a", 0.75, 0.25, 0], ["Au", "2c", 0.25, 0.25, 0.1565], ["Au", "4e", 0, 0, 0.5], ["Si", "2c", 0.25, 0.25, 0.723]], "relaxed_in": "r²SCAN", "starting_structure": "a calculated one, made by putting other elements into a structure from the Materials Project or the Crystallography Open Database and relaxing it with the learned potential PET-OMat"}, "ground_state": {"method": "r²SCAN", "program": "dft", "energy_above_hull_meV_per_atom": 5, "magnetic_order": "none"}, "notes_on_the_results": {"notes": ["The plasma frequency is 4.94 eV in the ab plane and 5.82 along c, with a root mean square of 5.25. On their own k-mesh, these sums have 0.40 states per eV and atom at the Fermi level.", "The resistivity times λ is 16.5 × 10⁻¹⁶ Ω m² in the ab plane and 10.9 along c, with a harmonic mean of 14.0."]}, "run_times": {"this_property": ["r²SCAN single point with band energies (10 atoms, 250 k-points, bands at 48 k-points): 19 s on 4 vCPUs (AMD EPYC).", "r²SCAN single point with band energies, 6 runs (10 atoms, 250 k-points): from 11 s (bands at 105 k-points) to 20 s (bands at 648 k-points) on 16 vCPUs (AMD EPYC), summing to 84 s.", "BoltzTraP2, band interpolation and Boltzmann transport, 4 runs (10 atoms): from 7 s (4 bands, 48 irreducible k-points) to 11 s (6 bands, 648 irreducible k-points) on 4 vCPUs (AMD EPYC), summing to 36 s.", "Together these used 26 vCPU-minutes."]}}